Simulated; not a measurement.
{"formula": "Ag2CdGeO4", "space_group": "I-4", "property": "surface energy and work function", "of": {"face": "(3 0 1)", "terminations": ["half a plane of O, with Ag at 0.27 Å, O at 0.51 Å and Cd at 0.75 Å beneath it as cut", "O, with half a plane of O at 0.73 Å and Ag at 0.85 Å beneath it as cut"]}, "method": {"name": "r²SCAN on a slab", "program": "dft", "known_error": "In our r²SCAN tests, work functions were 0.2 eV too low on average and up to 0.7 (37 faces of 16 crystals), and five elements' mean surface energies within 21% of measurement; compounds' are untested."}, "notes": ["The surface stress is rough: in our test on one face of a metal, it went from 0.8 to 1.9 N/m with the mesh and the thickness.", "The cut isn't flat, but goes round some atoms.", "The cut breaks 8.5 Ag–O (2.35 to 2.56 Å), 5.1 Cd–O (2.20 Å) and 1.7 Ag–Cd (3.16 Å) bonds per nm², besides 10.2 Ag–O (2.96 Å) contacts, for the two new faces together.", "The slab's two sides differ, so its energy and stress are their means, and any pair of numbers is in the order of the terminations.", "The slab is bare and stoichiometric. A learned potential (PET-OMat) chose its cut and starting positions, from which r²SCAN relaxed it, with its middle held. A reconstruction may have been missed, and no other thickness was tried.", "The remaining notes are on the crystal's structure and ground state.", "r²SCAN puts Cu's and Ag's filled d levels too high, so such a compound's gap is typically 0.8 to 1.5 eV too narrow, and can close."], "caution": "Some of these results are doubtful; see the notes after them.", "values": {"mean_surface_energy_J_per_m2": 0.71, "work_function_eV": [4.71, 6.23], "mean_tensile_surface_stress_averaged_over_directions_N_per_m": 0.3, "outer_atoms_move_out_from_slab_middle_A": [{"O": -0.05}, {"O": -0.34}]}, "structure": {"cell": {"a": 5.94, "c": 6.317}, "sites": [["Ag", "2a", 0, 0, 0], ["Ag", "2c", 0, 0.5, 0.25], ["Cd", "2b", 0, 0, 0.5], ["Ge", "2d", 0, 0.5, 0.75], ["O", "8g", 0.1602, 0.3208, 0.5863]], "relaxed_in": "r²SCAN", "starting_structure": "a calculated one from the Alexandria database", "slab": {"atoms": 48, "thickness_A": 11.3, "surface_cell": {"a": 5.94, "b": 10.36, "gamma": 73.3}}}, "ground_state": {"method": "r²SCAN", "program": "dft", "energy_above_hull_meV_per_atom": 72, "magnetic_order": "none"}, "notes_on_the_results": {"notes": ["Relaxing moves O atoms by up to 1.2 Å, so the values are of a face that has rearranged, and may no longer end as it was cut.", "Another cut of this face gives 0.66 J/m², as the mean of its two sides."]}, "run_times": {"this_property": ["The learned potential PET-OMat, first guess at the structure, which DFT may not use (8 atoms): 10 s on 4 vCPUs (Intel Xeon).", "The learned potential PET-OMat, screening and relaxations of candidate slabs, 4 runs (at most 112 atoms): from 2.0 min (1 face) to 11 min (12 faces) on 16 vCPUs (AMD EPYC), summing to 20 min.", "r²SCAN relaxation in a fixed cell (48 atoms, 28 k-points, cell with vacuum, 6 steps): 8 s on one H100 GPU.", "r²SCAN single point (48 atoms, 60 k-points, cell with vacuum): 2.1 min on 16 vCPUs (AMD EPYC).", "r²SCAN single point (8 atoms, 2,100 k-points): 2.3 min on 4 vCPUs (Intel Xeon 6975P-C).", "r²SCAN single point with band energies, 2 runs (48 atoms, cell with vacuum): 1.8 min (63 k-points, bands at 16 k-points) and 2.8 min (60 k-points, bands at 22 k-points) on 16 vCPUs (AMD EPYC).", "r²SCAN relaxation in a fixed cell, 3 runs (48 atoms, cell with vacuum): from 94 s (30 k-points, 6 steps) to 2.4 min (28 k-points, 6 steps) on 16 vCPUs (AMD EPYC), summing to 5.8 min.", "r²SCAN single point, 5 runs: from 49 s (8 atoms, 1,980 k-points) to 2.4 min (48 atoms, 60 k-points, cell with vacuum) on 16 vCPUs (AMD EPYC), summing to 8.0 min.", "Together these used 11 vCPU-hours and 8 s of an H100.", "These runs were for 4 cuts of its faces together."]}}